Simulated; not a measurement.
{"material": "OsO₂ on 6H-SiC(000-1)", "family": "contacts to silicon carbide", "design": {"semiconductor": "6H-SiC", "face": "(000-1)", "contact": "OsO2"}, "name": "OsO₂ on 6H-SiC(000-1)", "semiconductor": "6H-SiC", "semiconductor_face": "(000-1)", "contact": "OsO2", "contact_structure": "relaxed from COD 9007542", "contact_space_group": "P4_2/mnm", "spin": "none, so any magnetic order is left out", "terminating_element": null, "segregated_element": null, "method": "Periodic cells of alternating semiconductor and contact, each with two interfaces and its own orientation of the contact, which takes the strain. The learned potential PET-MAD chose each cell's endings and arrangement. Our DFT code then relaxed all but the semiconductor's middle in r²SCAN (PAW, 480 eV). A barrier joins r²SCAN's Fermi level to the bulk's HSE06 band edges through the electrostatic potential in that middle, with spin–orbit coupling in the valence edge. It is the named face's, and the interface energy is the mean of that face's and the opposite one's. The interface energy is against the bulk semiconductor and the strained contact, whose strain energy is the learned potential's, at the chemical potentials given, which are in the middle of any range that is left free, and against the pure element for any added atoms. That with no reservoir has each cell at the potentials that favour it least, of those that the two crystals allow. A relaxation has settled once its forces are under 0.12 eV/Å and the next step promises under 0.03 eV, or once they are under 0.35 eV/Å and two steps have gained under 0.03 eV.", "check_against_measurements": {"summary": "This method failed its comparison with measurements on such contacts. Against 8 published barriers of cleanly laid or reacted contacts on bare 6H-SiC, it was 0.39 eV off (root mean square), and 0.18 eV too high on average. Seven more, on oxygen-covered 3C-SiC, were 0.71 eV too low. Over all 15, the difference between two contacts was 0.51 eV off, which is worse than the 0.41 eV of predicting none, and had the right sign in only 12 of 23 pairs that differ by 0.2 eV or more. Most compounds, and interface energies, are unchecked. The calculated gaps are 0.11 to 0.14 eV under the measured ones in Hara's thesis (Kyoto University). So these values are this method's, and aren't known to be a real contact's.", "properties": {}}, "notes": ["on this polar face the barrier is rough, as the potential's slope in the semiconductor's middle is followed in a straight line to the face", "every interface is clean and at 0 K; the search lets the outer 3 to 4 Å of each crystal mix, which for a reactive metal can take up most or all of the contact, as that may be only 11 Å thick", "the search is short and can miss the lowest arrangement, and the barriers have no image lowering or band bending", "the k-mesh is shifted to leave out the zone's centre, so states at a band's very edge aren't sampled; a negative barrier means that the Fermi level lies in the band, and its size is rough", "VASP supplied the band edges' small steps from the k-mesh to the true extrema, and the spin–orbit shift", "the search could add or remove outer atoms, so the element that meets the contact needn't be the one that usually ends this face"], "caution": "Some of these results are doubtful; see the notes after them.", "electron_barrier_eV": 2.07, "hole_barrier_eV": 0.84, "hse06_band_gap_eV": 2.91, "interface_energy_J_per_m2": -2.94, "interface_energy_with_no_reservoir_J_per_m2": -1.23, "values_are": "means over the cells", "cells_without_a_result": 0, "barrier_standard_error_eV": 0.19, "barrier_standard_error_is": "from the 0.27 eV by which such a contact's cells usually scatter", "chemical_potentials_against_the_elements_eV": {"Si": -0.36, "C": -0.36, "Os": -1.57, "O": -0.79}, "cells": [{"contact_face": "(111)", "contact_strains_percent": [6.5, -5.1], "area_angstrom2": 57.4, "formula": "C63O46Os17Si70", "electron_barrier_eV": 2.06, "hole_barrier_eV": 0.85, "interface_energy_J_per_m2": -3.4, "rough_electron_barrier_at_the_opposite_face_eV": 0.49, "k_mesh": [6, 4, 1], "largest_force_eV_per_angstrom": 0.111, "relaxation_settled": true, "thickest_mixed_layer_angstrom": 2.4, "contact_atoms": 63, "contact_atoms_over_3.6_angstrom_from_the_semiconductors": 27, "structure_from_the_learned_potential": {"lattice_angstrom": [[4.615, 2.664, 0.0], [-7.692, 7.993, 0.0], [1.138, -1.896, 36.301]], "species": ["O", "O", "O", "O", "O", "Os", "O", "Os", "O", "O", "Si", "Os", "O", "O", "O", "O", "O", "O", "Si", "Si", "Si", "Si", "Si", "Si", "Si", "C", "C", "C", "C", "C", "C", "C", "Si", "Si", "Si", "Si", "Si", "Si", "Si", "C", "C", "C", "C", "C", "C", "C", "Si", "Si", "Si", "Si", "Si", "Si", "Si", "C", "C", "C", "C", "C", "C", "C", "Si", "Si", "Si", "Si", "Si", "Si", "Si", "C", "C", "C", "C", "C", "C", "C", "Si", "Si", "Si", "Si", "Si", "Si", "Si", "C", "C", "C", "C", "C", "C", "C", "Si", "Si", "Si", "Si", "Si", "Si", "Si", "C", "C", "C", "C", "C", "C", "C", "Si", "Si", "Si", "Si", "Si", "Si", "Si", "C", "C", "C", "C", "C", "C", "C", "Si", "Si", "Si", "Si", "Si", "Si", "Si", "C", "C", "C", "C", "C", "C", "C", "Si", "Si", "Si", "Si", "Si", "Si", "Si", "C", "C", "C", "C", "C", "C", "C", "O", "Si", "Si", "Si", "Si", "O", "O", "Si", "O", "O", "O", "O", "O", "Os", "Si", "Os", "O", "O", "Os", "O", "O", "Os", "O", "O", "O", "O", "Os", "Os", "O", "O", "O", "O", "Os", "Os", "O", "O", "O", "O", "Os", "Os", "O", "O", "O", "O", "Os", "Os", "O", "O", "O", "O", "Os", "Os"], "cartesian_positions_angstrom": [[-1.619, 6.31, -14.218], [-0.813, 3.616, -14.323], [-2.628, 8.941, -14.173], [1.252, 5.431, -14.254], [-5.05, 7.994, -14.133], [-3.436, 7.082, -14.007], [2.08, 2.784, -13.977], [2.847, 4.449, -14.014], [-4.12, 5.425, -14.029], [0.094, 0.861, -13.748], [-2.863, 10.055, -12.996], [-0.309, 5.22, -13.192], [3.487, 1.874, -12.057], [-3.157, 7.156, -12.048], [-6.234, 7.221, -11.986], [1.355, 4.422, -12.077], [-0.085, 6.783, -12.006], [-1.571, 4.446, -11.97], [-4.514, 9.78, -10.446], [-3.088, 7.084, -10.447], [1.511, 4.475, -10.457], [-6.142, 7.078, -10.371], [-0.033, 7.041, -10.416], [-1.589, 4.458, -10.35], [0.015, 1.806, -10.081], [-6.107, 8.91, -9.839], [-4.622, 6.178, -9.81], [-3.06, 8.87, -9.751], [3.07, 3.566, -9.833], [-0.002, 3.582, -9.757], [-3.09, 3.534, -9.754], [-1.573, 6.209, -9.736], [-3.07, 8.872, -7.876], [-4.614, 6.195, -7.899], [-6.125, 8.889, -7.868], [-3.086, 3.553, -7.87], [3.08, 3.559, -7.857], [-1.557, 6.221, -7.864], [-0.004, 3.569, -7.829], [-7.675, 8.0, -7.279], [-4.61, 7.981, -7.269], [1.546, 2.669, -7.258], [-1.541, 2.664, -7.25], [-1.539, 7.994, -7.251], [-3.084, 5.323, -7.244], [-0.007, 5.337, -7.242], [-4.61, 7.988, -5.354], [-3.081, 5.329, -5.347], [-1.536, 7.997, -5.353], [-1.538, 2.666, -5.344], [-0.003, 5.331, -5.34], [0.003, 0.003, -5.356], [1.543, 2.665, -5.341], [1.543, 0.887, -4.731], [-4.616, 6.218, -4.721], [-3.077, 8.886, -4.731], [-3.076, 3.55, -4.723], [-1.541, 6.219, -4.724], [3.08, 3.553, -4.728], [0.003, 3.549, -4.723], [1.538, 0.888, -2.831], [-4.615, 6.217, -2.831], [-3.077, 8.882, -2.831], [-3.077, 3.553, -2.831], [-1.538, 6.217, -2.831], [3.077, 3.553, -2.831], [0.0, 3.553, -2.831], [0.0, 1.776, -2.204], [-6.153, 7.105, -2.204], [-4.615, 9.77, -2.204], [0.0, 7.105, -2.204], [-3.077, 7.105, -2.204], [1.538, 4.441, -2.204], [-1.538, 4.441, -2.204], [0.0, 1.776, -0.317], [-6.153, 7.105, -0.317], [-4.615, 9.77, -0.317], [0.0, 7.105, -0.317], [-3.077, 7.105, -0.317], [1.538, 4.441, -0.317], [-1.538, 4.441, -0.317], [-4.615, 7.993, 0.307], [-3.077, 5.329, 0.307], [-1.538, 7.993, 0.307], [-1.538, 2.664, 0.307], [0.0, 5.329, 0.307], [0.0, 0.0, 0.307], [1.538, 2.664, 0.307], [-4.615, 7.993, 2.2], [-3.077, 5.329, 2.2], [-1.538, 7.993, 2.2], [-1.538, 2.664, 2.2], [0.0, 5.329, 2.2], [0.0, 0.0, 2.2], [1.538, 2.664, 2.2], [0.0, 1.776, 2.831], [-6.153, 7.105, 2.831], [-4.615, 9.77, 2.831], [0.0, 7.105, 2.831], [-3.077, 7.105, 2.831], [1.538, 4.441, 2.831], [-1.538, 4.441, 2.831], [-0.004, 1.77, 4.736], [-6.16, 7.113, 4.73], [-4.624, 9.77, 4.736], [0.007, 7.108, 4.713], [-3.074, 7.113, 4.718], [1.54, 4.432, 4.725], [-1.53, 4.438, 4.717], [1.533, 0.89, 5.392], [-4.618, 6.232, 5.326], [-3.089, 8.891, 5.362], [-3.066, 3.542, 5.32], [-1.531, 6.221, 5.313], [3.075, 3.546, 5.384], [0.003, 3.538, 5.357], [-4.622, 6.224, 7.211], [-3.077, 3.534, 7.206], [-1.532, 6.22, 7.203], [-0.003, 3.54, 7.257], [-3.082, 8.886, 7.263], [3.075, 3.553, 7.294], [1.546, 0.887, 7.309], [-3.082, 5.318, 7.72], [0.007, 5.31, 7.791], [-1.545, 8.011, 7.799], [-1.544, 2.659, 7.902], [-4.605, 7.984, 7.939], [1.537, 2.67, 7.94], [-0.0, 0.001, 7.94], [-3.018, 5.336, 9.585], [-0.05, 5.362, 9.695], [-1.538, 7.934, 9.703], [-1.596, 2.695, 9.834], [-4.583, 7.971, 9.872], [0.012, 0.009, 9.85], [1.521, 2.702, 9.863], [-1.559, 6.206, 10.134], [-3.156, 3.611, 10.297], [-4.579, 6.11, 10.276], [-0.055, 3.59, 10.433], [-3.014, 8.866, 10.477], [1.554, 0.929, 10.5], [3.09, 3.573, 10.53], [-4.42, 5.635, 11.644], [-3.731, 4.145, 12.049], [-0.222, 3.872, 12.294], [-2.815, 8.958, 12.343], [1.59, 0.964, 12.392], [0.121, 5.442, 12.549], [-2.047, 4.202, 12.673], [3.212, 3.522, 12.461], [-4.412, 9.631, 12.688], [-6.272, 7.374, 12.783], [-2.569, 7.704, 13.268], [1.607, 3.468, 12.921], [-4.022, 4.791, 13.75], [0.171, 2.156, 13.836], [-2.415, 5.051, 14.085], [-1.311, 6.992, 14.682], [-2.148, 4.16, 15.462], [-1.201, 1.566, 15.267], [1.65, 4.997, 15.726], [-3.879, 9.516, 15.502], [-6.389, 8.626, 15.537], [-4.68, 7.872, 15.822], [-0.064, 5.96, 15.863], [-2.94, 6.999, 15.788], [0.782, 3.292, 15.558], [-5.457, 6.061, 15.756], [4.324, 2.984, 16.54], [-1.801, 5.708, 16.801], [1.794, 5.27, 17.636], [-4.516, 8.058, 17.729], [2.752, 2.688, 17.725], [-3.501, 5.368, 17.783], [0.947, 3.489, 17.616], [-5.298, 6.263, 17.738], [-0.836, 4.364, 17.857], [-2.466, 9.763, 17.834], [0.15, 1.731, 17.916], [-1.438, 7.138, 18.074], [-4.048, 9.37, 18.999], [-2.537, 3.988, 18.922], [0.954, 3.525, 19.612], [-5.282, 6.216, 19.746], [-5.686, 8.908, 19.999], [0.367, 6.216, 19.945], [0.222, 1.74, 19.985], [-1.443, 7.094, 20.044], [-1.638, 2.58, 20.037], [-3.232, 7.917, 20.104], [-3.492, 10.613, 20.365], [-2.211, 5.304, 20.313], [-4.797, 7.459, 21.227], [1.272, 4.835, 21.087]]}, "structure_relaxed_in_r2scan": {"lattice_angstrom": [[4.615, 2.664, 0.0], [-7.692, 7.993, 0.0], [1.154, -2.059, 36.323]], "species": ["O", "O", "O", "O", "O", "Os", "O", "Os", "O", "O", "Si", "Os", "O", "O", "O", "O", "O", "O", "Si", "Si", "Si", "Si", "Si", "Si", "Si", "C", "C", "C", "C", "C", "C", "C", "Si", "Si", "Si", "Si", "Si", "Si", "Si", "C", "C", "C", "C", "C", "C", "C", "Si", "Si", "Si", "Si", "Si", "Si", "Si", "C", "C", "C", "C", "C", "C", "C", "Si", "Si", "Si", "Si", "Si", "Si", "Si", "C", "C", "C", "C", "C", "C", "C", "Si", "Si", "Si", "Si", "Si", "Si", "Si", "C", "C", "C", "C", "C", "C", "C", "Si", "Si", "Si", "Si", "Si", "Si", "Si", "C", "C", "C", "C", "C", "C", "C", "Si", "Si", "Si", "Si", "Si", "Si", "Si", "C", "C", "C", "C", "C", "C", "C", "Si", "Si", "Si", "Si", "Si", "Si", "Si", "C", "C", "C", "C", "C", "C", "C", "Si", "Si", "Si", "Si", "Si", "Si", "Si", "C", "C", "C", "C", "C", "C", "C", "O", "Si", "Si", "Si", "Si", "O", "O", "Si", "O", "O", "O", "O", "O", "Os", "Si", "Os", "O", "O", "Os", "O", "O", "Os", "O", "O", "O", "O", "Os", "Os", "O", "O", "O", "O", "Os", "Os", "O", "O", "O", "O", "Os", "Os", "O", "O", "O", "O", "Os", "Os", "O", "O", "O", "O", "Os", "Os"], "cartesian_positions_angstrom": [[-1.6, 6.281, -14.209], [-0.838, 3.632, -14.316], [-2.674, 8.927, -14.187], [1.249, 5.417, -14.235], [-5.118, 7.978, -14.072], [-3.435, 7.073, -14.004], [2.095, 2.774, -13.985], [2.857, 4.472, -13.975], [-4.097, 5.419, -14.091], [0.102, 0.85, -13.772], [-2.848, 10.054, -13.009], [-0.309, 5.205, -13.179], [3.5, 1.903, -12.06], [-3.188, 7.159, -12.045], [-6.235, 7.181, -11.983], [1.388, 4.379, -12.057], [-0.059, 6.817, -12.023], [-1.559, 4.402, -11.962], [-4.508, 9.781, -10.455], [-3.094, 7.091, -10.45], [1.524, 4.466, -10.439], [-6.144, 7.073, -10.373], [-0.025, 7.047, -10.429], [-1.585, 4.453, -10.343], [0.017, 1.806, -10.107], [-6.102, 8.907, -9.838], [-4.62, 6.184, -9.804], [-3.061, 8.867, -9.741], [3.079, 3.56, -9.81], [0.0, 3.575, -9.748], [-3.088, 3.537, -9.747], [-1.569, 6.215, -9.747], [-3.066, 8.864, -7.878], [-4.614, 6.193, -7.902], [-6.132, 8.886, -7.869], [-3.086, 3.551, -7.874], [3.073, 3.563, -7.86], [-1.556, 6.223, -7.877], [-0.002, 3.568, -7.834], [-7.688, 7.997, -7.276], [-4.613, 7.982, -7.269], [1.543, 2.665, -7.252], [-1.539, 2.667, -7.243], [-1.534, 7.992, -7.24], [-3.081, 5.322, -7.244], [-0.009, 5.336, -7.241], [-4.616, 7.989, -5.36], [-3.081, 5.331, -5.352], [-1.537, 7.994, -5.351], [-1.54, 2.664, -5.344], [-0.004, 5.331, -5.344], [0.003, -0.001, -5.361], [1.544, 2.663, -5.343], [1.538, 0.885, -4.73], [-4.616, 6.22, -4.723], [-3.08, 8.882, -4.732], [-3.077, 3.553, -4.724], [-1.541, 6.217, -4.723], [3.081, 3.55, -4.728], [0.002, 3.55, -4.726], [1.538, 0.888, -2.831], [-4.615, 6.217, -2.831], [-3.077, 8.882, -2.831], [-3.077, 3.553, -2.831], [-1.538, 6.217, -2.831], [3.077, 3.553, -2.831], [0.0, 3.553, -2.831], [0.0, 1.776, -2.204], [-6.153, 7.105, -2.204], [-4.615, 9.77, -2.204], [0.0, 7.105, -2.204], [-3.077, 7.105, -2.204], [1.538, 4.441, -2.204], [-1.538, 4.441, -2.204], [0.0, 1.776, -0.317], [-6.153, 7.105, -0.317], [-4.615, 9.77, -0.317], [0.0, 7.105, -0.317], [-3.077, 7.105, -0.317], [1.538, 4.441, -0.317], [-1.538, 4.441, -0.317], [-4.615, 7.993, 0.307], [-3.077, 5.329, 0.307], [-1.538, 7.993, 0.307], [-1.538, 2.664, 0.307], [0.0, 5.329, 0.307], [0.0, 0.0, 0.307], [1.538, 2.664, 0.307], [-4.615, 7.993, 2.2], [-3.077, 5.329, 2.2], [-1.538, 7.993, 2.2], [-1.538, 2.664, 2.2], [0.0, 5.329, 2.2], [0.0, 0.0, 2.2], [1.538, 2.664, 2.2], [0.0, 1.776, 2.831], [-6.153, 7.105, 2.831], [-4.615, 9.77, 2.831], [0.0, 7.105, 2.831], [-3.077, 7.105, 2.831], [1.538, 4.441, 2.831], [-1.538, 4.441, 2.831], [-0.005, 1.774, 4.738], [-6.162, 7.116, 4.731], [-4.624, 9.776, 4.737], [0.002, 7.114, 4.715], [-3.075, 7.121, 4.719], [1.538, 4.441, 4.725], [-1.532, 4.443, 4.718], [1.534, 0.894, 5.383], [-4.617, 6.239, 5.324], [-3.092, 8.898, 5.358], [-3.07, 3.553, 5.319], [-1.534, 6.227, 5.313], [3.07, 3.554, 5.374], [0.002, 3.546, 5.35], [-4.625, 6.237, 7.212], [-3.073, 3.543, 7.202], [-1.533, 6.231, 7.196], [-0.005, 3.548, 7.25], [-3.089, 8.902, 7.258], [3.073, 3.562, 7.285], [1.542, 0.899, 7.302], [-3.08, 5.331, 7.715], [0.003, 5.324, 7.791], [-1.552, 8.022, 7.801], [-1.544, 2.668, 7.896], [-4.608, 7.999, 7.932], [1.536, 2.682, 7.928], [-0.001, 0.014, 7.936], [-3.04, 5.338, 9.569], [-0.035, 5.367, 9.684], [-1.542, 7.971, 9.697], [-1.587, 2.71, 9.824], [-4.582, 7.988, 9.869], [0.012, 0.031, 9.848], [1.523, 2.721, 9.848], [-1.565, 6.222, 10.12], [-3.152, 3.622, 10.29], [-4.577, 6.133, 10.268], [-0.048, 3.61, 10.426], [-3.013, 8.88, 10.484], [1.558, 0.95, 10.485], [3.084, 3.594, 10.519], [-4.423, 5.655, 11.637], [-3.721, 4.158, 12.024], [-0.201, 3.891, 12.273], [-2.822, 8.983, 12.344], [1.56, 0.998, 12.362], [0.111, 5.471, 12.535], [-2.039, 4.22, 12.639], [3.177, 3.535, 12.437], [-4.427, 9.673, 12.682], [-6.295, 7.423, 12.784], [-2.547, 7.767, 13.317], [1.566, 3.502, 12.932], [-4.021, 4.797, 13.726], [0.116, 2.165, 13.819], [-2.41, 5.048, 14.059], [-1.296, 6.982, 14.689], [-2.129, 4.133, 15.42], [-1.151, 1.517, 15.328], [1.68, 4.971, 15.696], [-3.872, 9.484, 15.492], [-6.362, 8.59, 15.582], [-4.661, 7.843, 15.834], [-0.064, 5.883, 15.8], [-2.914, 6.946, 15.784], [0.859, 3.221, 15.564], [-5.409, 6.028, 15.77], [4.364, 2.926, 16.569], [-1.759, 5.688, 16.789], [1.748, 5.217, 17.638], [-4.449, 7.972, 17.757], [2.783, 2.623, 17.748], [-3.416, 5.305, 17.814], [0.948, 3.423, 17.588], [-5.245, 6.204, 17.747], [-0.864, 4.289, 17.825], [-2.433, 9.688, 17.852], [0.191, 1.658, 17.932], [-1.366, 7.077, 18.086], [-4.022, 9.291, 19.034], [-2.523, 3.885, 18.959], [0.946, 3.408, 19.593], [-5.271, 6.098, 19.751], [-5.664, 8.807, 20.031], [0.381, 6.078, 19.987], [0.226, 1.624, 20.017], [-1.424, 6.958, 20.053], [-1.637, 2.422, 20.04], [-3.217, 7.788, 20.124], [-3.465, 10.494, 20.407], [-2.186, 5.175, 20.354], [-4.78, 7.295, 21.246], [1.281, 4.647, 21.095]]}}, {"contact_face": "(101)", "contact_strains_percent": [3.3, -2.9], "area_angstrom2": 49.2, "formula": "C48O44Os16Si52", "electron_barrier_eV": 2.08, "hole_barrier_eV": 0.83, "interface_energy_J_per_m2": -2.48, "rough_electron_barrier_at_the_opposite_face_eV": 1.83, "k_mesh": [6, 4, 1], "largest_force_eV_per_angstrom": 0.147, "relaxation_settled": true, "thickest_mixed_layer_angstrom": 0.4, "contact_atoms": 60, "contact_atoms_over_3.6_angstrom_from_the_semiconductors": 29, "structure_from_the_learned_potential": {"lattice_angstrom": [[4.615, 2.664, 0.0], [-4.615, 7.993, 0.0], [2.845, -2.578, 33.529]], "species": ["O", "O", "O", "O", "Os", "Os", "Os", "Os", "O", "O", "O", "O", "O", "O", "O", "O", "O", "O", "Si", "Si", "Si", "Si", "Si", "Si", "C", "C", "C", "C", "C", "C", "Si", "Si", "Si", "Si", "Si", "Si", "C", "C", "C", "C", "C", "C", "Si", "Si", "Si", "Si", "Si", "Si", "C", "C", "C", "C", "C", "C", "Si", "Si", "Si", "Si", "Si", "Si", "C", "C", "C", "C", "C", "C", "Si", "Si", "Si", "Si", "Si", "Si", "C", "C", "C", "C", "C", "C", "Si", "Si", "Si", "Si", "Si", "Si", "C", "C", "C", "C", "C", "C", "Si", "Si", "Si", "Si", "Si", "Si", "C", "C", "C", "C", "C", "C", "Si", "Si", "Si", "Si", "Si", "Si", "C", "C", "C", "C", "C", "C", "O", "Si", "Si", "Si", "O", "Si", "O", "O", "O", "O", "O", "O", "O", "O", "Os", "Os", "Os", "Os", "O", "O", "O", "O", "O", "O", "O", "O", "Os", "Os", "Os", "Os", "O", "O", "O", "O", "O", "O", "O", "O", "Os", "Os", "Os", "Os", "O", "O", "O", "O"], "cartesian_positions_angstrom": [[-2.418, 6.768, -14.382], [0.035, 7.848, -14.386], [-0.269, 2.818, -14.291], [2.304, 3.697, -14.289], [-1.677, 8.406, -13.547], [-2.794, 5.01, -13.547], [-0.501, 1.039, -13.445], [0.643, 4.384, -13.448], [1.258, 0.845, -13.111], [1.359, 6.003, -13.111], [3.51, 2.04, -12.23], [-1.098, 4.69, -12.232], [-1.22, 7.433, -11.988], [-3.408, 5.893, -11.989], [1.504, 3.772, -11.828], [-0.6, 2.09, -11.826], [0.686, 6.294, -10.765], [-3.441, 8.11, -10.764], [-1.34, 4.471, -10.535], [3.201, 1.936, -10.534], [-0.592, 7.236, -10.553], [-3.262, 6.531, -10.552], [1.682, 4.292, -10.312], [-0.057, 1.978, -10.311], [1.813, 6.084, -9.899], [1.56, 1.196, -9.897], [-1.728, 6.117, -9.709], [-0.184, 8.772, -9.709], [0.052, 3.683, -9.656], [3.213, 3.537, -9.656], [1.571, 6.216, -7.936], [1.552, 0.92, -7.935], [-1.581, 6.204, -7.864], [-0.034, 8.855, -7.863], [3.111, 3.538, -7.824], [0.003, 3.593, -7.824], [-4.577, 7.98, -7.259], [0.006, 5.371, -7.259], [1.517, 7.97, -7.249], [-1.57, 7.989, -7.249], [-1.531, 2.669, -7.239], [1.545, 2.672, -7.238], [-3.082, 5.317, -5.354], [-1.552, 7.995, -5.354], [-1.539, 2.669, -5.347], [0.005, 5.346, -5.357], [0.017, -0.003, -5.356], [1.542, 2.662, -5.347], [-0.003, 8.877, -4.726], [1.538, 0.89, -4.713], [1.54, 6.216, -4.713], [-1.544, 6.217, -4.726], [3.085, 3.551, -4.726], [0.002, 3.561, -4.726], [0.0, 8.882, -2.831], [1.538, 0.888, -2.831], [1.538, 6.217, -2.831], [-1.538, 6.217, -2.831], [3.077, 3.553, -2.831], [0.0, 3.553, -2.831], [-1.538, 9.77, -2.204], [0.0, 1.776, -2.204], [0.0, 7.105, -2.204], [-3.077, 7.105, -2.204], [1.538, 4.441, -2.204], [-1.538, 4.441, -2.204], [-1.538, 9.77, -0.317], [0.0, 1.776, -0.317], [0.0, 7.105, -0.317], [-3.077, 7.105, -0.317], [1.538, 4.441, -0.317], [-1.538, 4.441, -0.317], [-3.077, 5.329, 0.307], [-1.538, 7.993, 0.307], [-1.538, 2.664, 0.307], [0.0, 5.329, 0.307], [0.0, 0.0, 0.307], [1.538, 2.664, 0.307], [-3.077, 5.329, 2.2], [-1.538, 7.993, 2.2], [-1.538, 2.664, 2.2], [0.0, 5.329, 2.2], [0.0, 0.0, 2.2], [1.538, 2.664, 2.2], [-1.538, 9.77, 2.831], [0.0, 1.776, 2.831], [0.0, 7.105, 2.831], [-3.077, 7.105, 2.831], [1.538, 4.441, 2.831], [-1.538, 4.441, 2.831], [-1.535, 9.77, 4.734], [0.013, 1.775, 4.706], [-0.019, 7.098, 4.744], [-3.075, 7.087, 4.72], [1.549, 4.453, 4.718], [-1.55, 4.444, 4.728], [0.0, 8.883, 5.355], [1.531, 0.872, 5.306], [1.531, 6.211, 5.381], [-1.556, 6.196, 5.369], [3.094, 3.582, 5.381], [0.013, 3.555, 5.285], [0.028, 3.578, 7.135], [-3.016, 8.807, 7.19], [-0.083, 8.824, 7.267], [3.11, 3.594, 7.286], [1.487, 6.2, 7.298], [-1.565, 6.236, 7.319], [1.565, 2.594, 7.733], [-1.565, 7.974, 7.82], [-0.054, 5.288, 7.884], [-4.591, 7.977, 7.887], [-1.479, 2.786, 7.903], [1.466, 7.972, 7.922], [-1.181, 3.252, 9.286], [1.594, 2.585, 9.536], [0.045, 10.627, 9.705], [1.344, 7.846, 9.749], [1.295, 4.104, 9.796], [-0.264, 4.734, 9.757], [3.1, 2.456, 10.262], [0.628, 1.422, 10.321], [-1.763, 5.504, 10.348], [0.637, 6.532, 10.416], [0.662, 9.268, 10.521], [-1.896, 8.159, 11.571], [-0.036, 4.323, 11.579], [2.759, 5.107, 11.806], [-2.225, 6.463, 12.188], [1.14, 5.752, 12.297], [-0.08, 2.436, 12.287], [-1.196, 9.724, 12.256], [1.799, 2.505, 13.006], [-0.178, 0.606, 13.026], [-2.561, 4.69, 13.048], [-0.509, 6.455, 13.108], [-2.592, 7.254, 14.019], [-0.306, 3.255, 14.062], [-0.594, 9.102, 14.046], [1.656, 5.131, 14.119], [1.547, 3.321, 14.839], [-0.782, 7.335, 14.858], [-4.214, 7.982, 14.828], [-1.944, 4.021, 14.843], [1.389, 1.535, 15.614], [-0.969, 5.562, 15.648], [3.379, 3.381, 15.628], [1.055, 7.423, 15.638], [-1.007, 8.198, 16.641], [1.29, 4.174, 16.615], [-3.6, 7.36, 16.63], [-1.308, 3.359, 16.61], [3.114, 4.257, 17.406], [0.815, 8.26, 17.423], [-2.639, 8.908, 17.418], [-0.335, 4.898, 17.412], [2.879, 2.478, 18.257], [0.648, 6.468, 18.15], [0.344, 1.662, 18.147], [-1.994, 5.587, 18.262]]}, "structure_relaxed_in_r2scan": {"lattice_angstrom": [[4.615, 2.664, 0.0], [-4.615, 7.993, 0.0], [2.848, -2.543, 33.572]], "species": ["O", "O", "O", "O", "Os", "Os", "Os", "Os", "O", "O", "O", "O", "O", "O", "O", "O", "O", "O", "Si", "Si", "Si", "Si", "Si", "Si", "C", "C", "C", "C", "C", "C", "Si", "Si", "Si", "Si", "Si", "Si", "C", "C", "C", "C", "C", "C", "Si", "Si", "Si", "Si", "Si", "Si", "C", "C", "C", "C", "C", "C", "Si", "Si", "Si", "Si", "Si", "Si", "C", "C", "C", "C", "C", "C", "Si", "Si", "Si", "Si", "Si", "Si", "C", "C", "C", "C", "C", "C", "Si", "Si", "Si", "Si", "Si", "Si", "C", "C", "C", "C", "C", "C", "Si", "Si", "Si", "Si", "Si", "Si", "C", "C", "C", "C", "C", "C", "Si", "Si", "Si", "Si", "Si", "Si", "C", "C", "C", "C", "C", "C", "O", "Si", "Si", "Si", "O", "Si", "O", "O", "O", "O", "O", "O", "O", "O", "Os", "Os", "Os", "Os", "O", "O", "O", "O", "O", "O", "O", "O", "Os", "Os", "Os", "Os", "O", "O", "O", "O", "O", "O", "O", "O", "Os", "Os", "Os", "Os", "O", "O", "O", "O"], "cartesian_positions_angstrom": [[-2.391, 6.764, -14.408], [0.05, 7.864, -14.413], [-0.224, 2.808, -14.32], [2.32, 3.742, -14.314], [-1.654, 8.403, -13.533], [-2.78, 5.02, -13.535], [-0.479, 1.036, -13.46], [0.65, 4.399, -13.46], [1.281, 0.835, -13.124], [1.361, 6.02, -13.122], [3.522, 2.039, -12.262], [-1.092, 4.693, -12.262], [-1.167, 7.415, -12.013], [-3.39, 5.938, -12.014], [1.485, 3.745, -11.858], [-0.63, 2.085, -11.857], [0.719, 6.322, -10.796], [-3.397, 8.118, -10.796], [-1.334, 4.48, -10.532], [3.213, 1.933, -10.534], [-0.578, 7.236, -10.54], [-3.252, 6.538, -10.542], [1.679, 4.288, -10.327], [-0.062, 1.976, -10.327], [1.823, 6.082, -9.905], [1.564, 1.201, -9.906], [-1.715, 6.12, -9.714], [-0.172, 8.777, -9.714], [0.057, 3.679, -9.674], [3.214, 3.538, -9.676], [1.572, 6.213, -7.93], [1.551, 0.919, -7.93], [-1.58, 6.201, -7.863], [-0.034, 8.854, -7.863], [3.111, 3.54, -7.836], [0.006, 3.59, -7.834], [-4.583, 7.98, -7.258], [0.004, 5.365, -7.257], [1.516, 7.971, -7.246], [-1.569, 7.986, -7.247], [-1.525, 2.668, -7.238], [1.548, 2.674, -7.239], [-3.084, 5.318, -5.353], [-1.552, 7.993, -5.354], [-1.538, 2.67, -5.347], [0.004, 5.344, -5.356], [0.015, -0.005, -5.357], [1.543, 2.662, -5.348], [-0.004, 8.877, -4.723], [1.537, 0.889, -4.713], [1.539, 6.216, -4.712], [-1.545, 6.216, -4.723], [3.085, 3.552, -4.724], [0.005, 3.56, -4.724], [0.0, 8.882, -2.831], [1.538, 0.888, -2.831], [1.538, 6.217, -2.831], [-1.538, 6.217, -2.831], [3.077, 3.553, -2.831], [0.0, 3.553, -2.831], [-1.538, 9.77, -2.204], [0.0, 1.776, -2.204], [0.0, 7.105, -2.204], [-3.077, 7.105, -2.204], [1.538, 4.441, -2.204], [-1.538, 4.441, -2.204], [-1.538, 9.77, -0.317], [0.0, 1.776, -0.317], [0.0, 7.105, -0.317], [-3.077, 7.105, -0.317], [1.538, 4.441, -0.317], [-1.538, 4.441, -0.317], [-3.077, 5.329, 0.307], [-1.538, 7.993, 0.307], [-1.538, 2.664, 0.307], [0.0, 5.329, 0.307], [0.0, 0.0, 0.307], [1.538, 2.664, 0.307], [-3.077, 5.329, 2.2], [-1.538, 7.993, 2.2], [-1.538, 2.664, 2.2], [0.0, 5.329, 2.2], [0.0, 0.0, 2.2], [1.538, 2.664, 2.2], [-1.538, 9.77, 2.831], [0.0, 1.776, 2.831], [0.0, 7.105, 2.831], [-3.077, 7.105, 2.831], [1.538, 4.441, 2.831], [-1.538, 4.441, 2.831], [-1.536, 9.765, 4.729], [0.006, 1.776, 4.705], [-0.02, 7.096, 4.738], [-3.074, 7.092, 4.715], [1.548, 4.456, 4.715], [-1.545, 4.436, 4.725], [0.005, 8.882, 5.354], [1.527, 0.874, 5.306], [1.528, 6.215, 5.378], [-1.558, 6.192, 5.366], [3.087, 3.574, 5.373], [0.019, 3.553, 5.296], [0.032, 3.576, 7.143], [-3.023, 8.812, 7.18], [-0.067, 8.832, 7.255], [3.108, 3.592, 7.274], [1.488, 6.194, 7.29], [-1.564, 6.222, 7.299], [1.57, 2.588, 7.732], [-1.561, 7.97, 7.819], [-0.054, 5.293, 7.896], [-4.592, 7.979, 7.874], [-1.476, 2.785, 7.897], [1.471, 7.966, 7.91], [-1.18, 3.253, 9.295], [1.609, 2.592, 9.526], [0.055, 10.642, 9.679], [1.357, 7.863, 9.725], [1.307, 4.11, 9.818], [-0.249, 4.744, 9.744], [3.118, 2.471, 10.275], [0.663, 1.42, 10.328], [-1.76, 5.509, 10.387], [0.64, 6.552, 10.42], [0.684, 9.286, 10.475], [-1.855, 8.16, 11.669], [-0.02, 4.358, 11.607], [2.758, 5.192, 11.828], [-2.217, 6.457, 12.21], [1.127, 5.79, 12.288], [-0.078, 2.467, 12.301], [-1.186, 9.762, 12.262], [1.802, 2.548, 13.012], [-0.184, 0.628, 13.022], [-2.562, 4.732, 13.096], [-0.499, 6.48, 13.138], [-2.592, 7.27, 14.036], [-0.316, 3.283, 14.084], [-0.608, 9.133, 14.072], [1.641, 5.163, 14.13], [1.545, 3.354, 14.858], [-0.77, 7.368, 14.883], [-4.215, 8.014, 14.844], [-1.944, 4.048, 14.874], [1.394, 1.574, 15.641], [-0.965, 5.601, 15.679], [3.384, 3.418, 15.648], [1.072, 7.458, 15.679], [-0.995, 8.218, 16.668], [1.31, 4.215, 16.638], [-3.599, 7.4, 16.652], [-1.288, 3.399, 16.637], [3.146, 4.293, 17.433], [0.835, 8.31, 17.46], [-2.61, 8.944, 17.447], [-0.308, 4.948, 17.443], [2.908, 2.527, 18.284], [0.664, 6.536, 18.184], [0.386, 1.684, 18.176], [-1.958, 5.635, 18.292]]}}], "notes_on_the_results": {"notes": ["in 1 of its 2 cells the two crystals have mixed, so the interface isn't abrupt: the barrier there is that of the mixed layer found, and not of the contact's own crystal and face, and the interface energy includes the heat of that reaction, as far as this thin cell and short search let it go", "the search could add or remove atoms at the chemical potentials given, as if from a reservoir, and the interface energy includes what that gained; had the two crystals been their only source, with pure elements left over, the same cells would give −1.23 J/m², or less if those elements reacted in turn"]}, "run_times": ["structure search with the learned potential PET-MAD, 3 runs (160 to 215 atoms): 598 to 687 s each on 16 vCPUs (Intel Xeon).", "r²SCAN relaxation in our DFT code, 2 runs (160 to 196 atoms): 302 to 1,135 s each on 16 vCPUs (Intel Xeon).", "r²SCAN single point in our DFT code (196 atoms): 2,583 s on 16 vCPUs (Intel Xeon).", "r²SCAN single point in our DFT code (160 atoms): 529 s on 16 vCPUs (Intel Xeon)."]}